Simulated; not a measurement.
{"subject": "Diffusion of one Bi adatom on Ir(110)", "series": ["Adatoms on Ir(110), in which the adatom changes", "Bi adatoms on metals' fcc (110) faces, in which the substrate's metal changes"], "substrate": "The cell has Ir₈₄ and one adatom, in 10.83 × 11.49 Å at 90°, and is 23.6 Å high. It was cut from the fcc crystal (a = 3.830 Å in PBEsol), with close-packed rows along x, and its lowest 36 atoms are held. The clean slab was relaxed in each semilocal method, also from one random shake, which found nothing lower by over 0.02 eV. No other reconstruction was tried, whatever the real face does.", "method": {"PBEsol": "Plane-wave PAW in the DFT code, with a cutoff of 420 eV (the middle of a smooth one), 3 × 3 k-points centred on Γ, Gaussian smearing of 0.15 eV extrapolated to zero, and a dipole correction. Sites and saddles were run without spin, unless a test of each found a lower magnetic state. Each site and saddle is converged to 0.03 eV/Å on DFT's own forces, and each saddle's DFT curvature along its path is negative or nearly zero, unless a doubt says otherwise. Forces had an SCF tolerance of 1e-6 eV an atom, which is looser than the default. Each energy had the default, and the program's search for lower electronic states. In a magnetic slab that search keeps the order of the slab's moments.", "r²SCAN+rVV10": "Converged in the same way at its own lattice constant (+0.1%), with a cutoff of 570 eV. Its points began at PBEsol's, and it had no search of its own for other sites or paths.", "RPBE": "Converged in the same way at its own lattice constant (+1.5%), with a cutoff of 420 eV. PBEsol's points didn't give its barriers, so it had a search of its own, from those paths.", "search": "The learned potential PET-MAD-S v1.6.0 and then PET-OMAD-S v1.0.0, corrected to this case's 28 PBEsol points, proposed the structures. From 9 unlike places it found 1 site and traced 2 paths between sites, and 2 exchanges with one surface atom, of which DFT followed the lowest if it came within about 0.6 eV of the hops. Every energy here is DFT's, but which sites a saddle joins, and the stability of each point in other directions, rest on that corrected potential.", "left_out": "The energies have no zero-point or thermal part, and no spin–orbit coupling. The cell is neutral, and the surface has no defects but those named."}, "known_errors": ["Against 87 measured barriers on flat faces, mostly of metals, r²SCAN+rVV10's median error is 26% (0.08 eV), more often too high than too low, which misses our mark of 20%. Between cases that share an adatom or a substrate and differ by over 0.1 eV, it has the right order in 169 of 186 pairs, with a mean error of 47% of the mean difference. The measurements have errors too, and those of different laboratories sometimes differ severalfold. On the 67 that all three have, the median errors are 25% in r²SCAN+rVV10, 26% in PBEsol and 19% in RPBE.", "Against 26 measured adsorption energies of metal atoms, nearly all on metals, r²SCAN+rVV10's median error is 26% (0.53 eV; always guessing the measured median gives 15%), and it binds too strongly in 21. That misses our mark of 10%.", "A harder search from other starts, begun on another potential, was made for 24 random cases of this sort. It changed none of 31 barriers by over 0.03 eV, and 2 more had a value in only one of the searches. Rearranged structures are only met by chance, and it met one over 0.1 eV below the usual search's lowest in 1 of those cases. In one its lowest site was 1.6 eV (20%) higher.", "In 15 random cases on flat metals, two more layers with a finer k-mesh and more vacuum changed barriers by a mean of 0.01 eV (2% of their mean size) and at most 0.03 eV, and adsorption energies by a mean of 0.04 eV (1% or less of their mean size) and at most 0.14 eV. In 1 case the larger cell gave no barrier. In one more the two cells' lowest sites were unlike structures, 2.8 eV apart.", "In 11 random cases on flat metals, a wider cell changed barriers by a mean of 0.01 eV (3% of their mean size) and at most 0.07 eV, and adsorption energies by a mean of 0.04 eV (1% of their mean size) and at most 0.11 eV. In one more the two cells' lowest sites were unlike structures, 1.1 eV apart."], "meanings": "An adsorption energy is from the clean slab and the free atom, and is negative where the atom binds. A barrier for hopping is the highest saddle on the lowest route that was found from the adatom's lowest site to a copy of it, less that site's energy. A structure counts as rearranged, and not as a site, if an atom of the slab has left its place, or if the adatom lies over 2 Å below where it would touch the slab from above (by covalent radii). In an exchange the adatom takes a surface atom's place, and that atom becomes the adatom. Its barrier also counts from the lowest site.", "doubts": ["Some of these results are doubtful; see the notes after them."], "energies_eV": {"barrier for hopping, in the easiest direction": {"PBEsol": 0.608, "r²SCAN+rVV10": 0.607, "RPBE": 0.522}, "barrier for hopping, in any other direction": {"PBEsol": 1.361, "r²SCAN+rVV10": 1.276, "RPBE": 1.087}, "barrier for exchange with a surface atom": {"PBEsol": 1.646, "r²SCAN+rVV10": 1.557, "RPBE": 1.437}, "adsorption energy": {"PBEsol": -5.535, "r²SCAN+rVV10": -5.22, "RPBE": -4.373}, "energy after an exchange, from the adatom's lowest site": {"PBEsol": 1.587}}, "agreement_between_methods": ["The barrier for hopping spans 0.086 eV among these 3 methods, or 15% of their mean size.", "The adsorption energy spans 1.162 eV among these 3 methods, or 23% of their mean size.", "Of the easiest hop and exchange, the easiest hop is lower in PBEsol, r²SCAN+rVV10 and RPBE.", "They agree on the sign of each energy that more than one of them gives."], "rates_per_second": {"about": "At 25, 100, 250 and 400 °C, for crossing one copy of that saddle from the site that its barrier counts from, by transition-state theory with no tunnelling or recrossing. Every method takes PBEsol's prefactors, which treat the adatom alone, on a held slab, as a quantum harmonic oscillator. The prefactors haven't been checked against measurements, and an error of 0.1 eV in a barrier changes a rate 49-fold at 25 °C and 5.6-fold at 400 °C.", "hopping, in the easiest direction": {"prefactor": "1.1e12, 1.1e12, 1.1e12, 1.1e12 (from vibrations of 1.5, 2.4 and 3.4 THz at the site, and 3.2 and 3.5 THz across the saddle)", "PBEsol": "5.7e1, 6.6e3, 1.5e6, 3.0e7", "r²SCAN+rVV10": "5.9e1, 6.9e3, 1.5e6, 3.1e7", "RPBE": "1.6e3, 9.6e4, 1.0e7, 1.3e8", "fastest_over_slowest": "28, 15, 6.7, 4.4"}, "hopping, in any other direction": {"prefactor": "1.2e12, 1.2e12, 1.2e12, 1.2e12 (from vibrations of 1.5, 2.4 and 3.4 THz at the site, and 2.4 and 4.2 THz across the saddle)", "PBEsol": "1.2e-11, 5.0e-7, 9.4e-2, 7.8e1", "r²SCAN+rVV10": "3.3e-10, 7.0e-6, 6.2e-1, 3.4e2", "RPBE": "5.1e-7, 2.5e-3, 4.1e1, 8.8e3", "fastest_over_slowest": "4.3e4, 5.0e3, 4.4e2, 1.1e2"}, "exchange with a surface atom": {"prefactor": "1.1e12, 1.1e12, 1.1e12, 1.1e12 (assumed to be that for hopping in the easiest direction, so these rates may be tenfold off or more)", "PBEsol": "1.6e-16, 6.4e-11, 1.5e-4, 5.1e-1", "r²SCAN+rVV10": "5.2e-15, 1.0e-9, 1.1e-3, 2.4e0", "RPBE": "5.5e-13, 4.2e-8, 1.6e-2, 1.9e1", "fastest_over_slowest": "3.4e3, 6.6e2, 1.0e2, 37"}}, "routes_in_PBEsol": {"barrier for hopping, in the easiest direction": "The route runs along the close-packed rows. On the corrected potential the route has 1 move, of 2.7 Å, and advances by (-2.7, 0.0) Å.", "barrier for hopping, in any other direction": "The route runs across the close-packed rows. On the corrected potential the route has 1 move, of 3.8 Å, and advances by (0.0, -3.8) Å.", "barrier for exchange with a surface atom": "On the corrected potential the Ir atom that is pushed out ends 4.8 Å from where the adatom was, across the close-packed rows."}, "sites_and_saddles_in_PBEsol": {"lowest site": {"place": "a hollow of the trough", "nearest_neighbours_A": "4 Ir at 2.85, 1 Ir at 2.87", "height_over_the_clean_slab's_outermost_atom_A": 1.61, "most_displaced_atom_of_the_slab": "Ir, by 0.09 Å", "adatom's_Bader_charge_e": 0.51, "adatom's_Hirshfeld_moment_muB": 0.0, "change_in_the_work_function_eV": -0.25, "atoms_around_the_adatom_A": "Bi 0.00 0.00 0.00; Ir -1.37 1.93 -1.58; Ir -1.37 -1.93 -1.58; Ir 1.37 1.93 -1.58; Ir 1.37 -1.93 -1.58; Ir 0.00 0.00 -2.87; Ir -2.73 0.00 -2.78; Ir 2.73 0.00 -2.78"}, "saddle of the hop in the easiest direction": {"energy_over_the_lowest_site_eV": 0.608, "place": "a long bridge, in the trough", "nearest_neighbours_A": "2 Ir at 2.63", "height_over_the_clean_slab's_outermost_atom_A": 1.74, "most_displaced_atom_of_the_slab": "Ir, by 0.07 Å", "adatom's_Bader_charge_e": 0.57, "adatom's_Hirshfeld_moment_muB": 0.0, "change_in_the_work_function_eV": -0.31, "adatom's_rough_share_of_the_motion_along_the_path": 0.97, "atoms_around_the_adatom_A": "Bi 0.00 0.00 0.00; Ir 0.00 -1.99 -1.73; Ir 0.00 1.99 -1.73; Ir 1.36 0.00 -2.95; Ir -1.36 0.00 -2.95; Ir -2.73 -1.92 -1.73; Ir 2.73 -1.92 -1.73; Ir -2.73 1.93 -1.73; Ir 2.73 1.93 -1.73"}, "saddle of the hop in another direction": {"energy_over_the_lowest_site_eV": 1.361, "place": "a short bridge, on a row", "nearest_neighbours_A": "2 Ir at 2.60", "height_over_the_clean_slab's_outermost_atom_A": 2.22, "most_displaced_atom_of_the_slab": "Ir, by 0.12 Å", "adatom's_Bader_charge_e": 0.48, "adatom's_Hirshfeld_moment_muB": 0.0, "change_in_the_work_function_eV": -0.38, "adatom's_rough_share_of_the_motion_along_the_path": 1.0, "atoms_around_the_adatom_A": "Bi 0.00 0.00 0.00; Ir 1.45 0.00 -2.15; Ir -1.45 0.00 -2.15; Ir 0.00 -1.91 -3.42; Ir 0.00 1.92 -3.42; Ir 1.35 -3.82 -2.22; Ir -1.35 -3.82 -2.22; Ir 1.35 3.83 -2.22; Ir -1.35 3.83 -2.22; Ir 4.08 0.00 -2.23; Ir -4.08 0.00 -2.23"}, "saddle of the exchange": {"energy_over_the_lowest_site_eV": 1.646, "nearest_neighbours_A": "1 Ir at 2.79, 1 Ir at 2.80, 1 Ir at 2.93, 1 Ir at 2.94, 1 Ir at 3.02, 1 Ir at 3.33", "height_over_the_clean_slab's_outermost_atom_A": 1.12, "most_displaced_atom_of_the_slab": "Ir, by 2.13 Å, with its neighbours 1 Ir at 2.45, 1 Ir at 2.51, 1 Ir at 2.64, 1 Bi at 2.80 Å", "adatom's_Bader_charge_e": 0.58, "adatom's_Hirshfeld_moment_muB": 0.0, "change_in_the_work_function_eV": -0.19, "adatom's_rough_share_of_the_motion_along_the_path": 0.18, "atoms_around_the_adatom_A": "Bi 0.00 0.00 0.00; Ir 1.17 0.92 -2.37; Ir -1.21 -2.53 -0.04; Ir -1.58 0.89 -2.30; Ir 2.55 -0.97 -1.10; Ir -0.21 2.81 -1.08; Ir -2.97 -1.07 -1.07; Ir -0.22 -0.99 -3.71; Ir 1.13 -2.87 -2.30; Ir 2.50 2.85 -1.11; Ir -1.57 -2.90 -2.44"}, "end of the exchange": {"energy_over_the_lowest_site_eV": 1.587, "nearest_neighbours_A": "1 Ir at 2.75, 1 Ir at 2.79, 1 Ir at 2.91, 1 Ir at 3.01, 1 Ir at 3.04, 1 Ir at 3.10, 1 Ir at 3.29", "height_over_the_clean_slab's_outermost_atom_A": 0.76, "most_displaced_atom_of_the_slab": "Ir, by 2.80 Å, with its neighbours 1 Ir at 2.50, 1 Ir at 2.51, 1 Ir at 2.54, 1 Ir at 2.75, 1 Bi at 2.79 Å", "place": "in the place of the atom that it pushed out", "adatom's_Bader_charge_e": 0.7, "adatom's_Hirshfeld_moment_muB": 0.0, "change_in_the_work_function_eV": -0.21, "atoms_around_the_adatom_A": "Bi 0.00 0.00 0.00; Ir 2.64 -0.13 -0.75; Ir -1.83 -2.05 0.50; Ir 1.17 1.79 -1.98; Ir -1.56 1.73 -1.91; Ir 1.15 -2.02 -1.96; Ir -3.01 -0.20 -0.71; Ir -1.57 -2.05 -2.03; Ir -0.22 -0.14 -3.35; Ir -0.22 3.69 -0.76; Ir -0.21 -3.90 -0.72; Ir 2.48 -0.13 -3.36"}}, "in_the_other_searches": {"RPBE": {"lowest site": {"place": "a hollow of the trough", "nearest_neighbours_A": "4 Ir at 2.90, 1 Ir at 2.94", "size_of_the_adatom's_moment_muB": 0.0}, "saddle of the easiest hop": {"place": "a long bridge, in the trough", "nearest_neighbours_A": "2 Ir at 2.68", "size_of_the_adatom's_moment_muB": 0.0}}}, "clean_surface": {"work_function_eV": {"PBEsol": 5.07, "r²SCAN+rVV10": 5.05, "RPBE": 4.83}, "top_layer's_d_band_centre_from_the_Fermi_level_eV": {"PBEsol": {"Ir": -2.09}}, "largest_Hirshfeld_moment_of_an_atom_muB": {"PBEsol": 0.0, "r²SCAN+rVV10": 0.41, "RPBE": 0.0}}, "free_atom": {"moment_muB": {"PBEsol": 3.0, "r²SCAN+rVV10": 3.0, "RPBE": 3.0}}, "notes_on_the_results": {"doubts": ["For the lowest site, saddle of the hop in the easiest direction, saddle of the hop in another direction, saddle of the exchange and clean slab, the program warned in r²SCAN+rVV10 that it couldn't confirm the electronic state as the lowest.", "The clean slab is magnetic in r²SCAN+rVV10 (up to 0.41 μB on an atom), but not in PBEsol and RPBE. That magnetism may be an error of the functional, which its values then carry."]}, "run_times": ["r²SCAN+rVV10 relaxation of a bulk metal in the DFT code (1 atoms): 12 s on 8 vCPUs (AMD EPYC).", "r²SCAN+rVV10 relaxation of a clean slab (84 atoms): 2,723 s on 16 vCPUs (AMD EPYC).", "PBEsol relaxation of a bulk metal in the DFT code (1 atoms): 8 s on 8 vCPUs (AMD EPYC).", "PBEsol relaxation of a clean slab, 2 runs (84 atoms): 101 to 340 s each on 16 vCPUs (AMD EPYC).", "search for sites and paths on the learned potential PET-MAD-S v1.6.0 (85 atoms): 175 s on 8 vCPUs (AMD EPYC).", "PBEsol single points that steer the search in the DFT code, 4 runs (85 atoms): 12 to 26 s each on one H100.", "search for sites and paths on the learned potential PET-OMAD-S v1.0.0, corrected to the DFT points so far, 7 runs (85 atoms): 104 to 207 s each on 8 vCPUs (AMD EPYC, Intel Xeon).", "PBEsol points that settle a minimum, and its search for lower states, in the DFT code, 2 runs (85 atoms): 34 to 47 s each on one H100.", "PBEsol points that settle a saddle, and its search for lower states, in the DFT code, 4 runs (85 atoms): 34 to 59 s each on one H100.", "PBEsol single point of a clean slab, with the search for lower states, in the DFT code (84 atoms): 331 s on 16 vCPUs (AMD EPYC).", "PBEsol states of a free atom in the DFT code (1 atoms): 13 s on 8 vCPUs (AMD EPYC).", "PBEsol single points for the adatom's vibrations in the DFT code, 3 runs (85 atoms): 21 to 31 s each on one H100.", "r²SCAN+rVV10 single point of a clean slab, with the search for lower states, in the DFT code (84 atoms): 2,561 s on 16 vCPUs (AMD EPYC).", "r²SCAN+rVV10 states of a free atom in the DFT code (1 atoms): 66 s on 8 vCPUs (AMD EPYC).", "r²SCAN+rVV10 points that settle a minimum, and its search for lower states, in the DFT code (85 atoms): 99 s on one H100.", "r²SCAN+rVV10 points that settle a saddle, and its search for lower states, in the DFT code, 4 runs (85 atoms): 106 to 127 s each on one H100.", "RPBE relaxation of a bulk metal in the DFT code (1 atoms): 9 s on 8 vCPUs (AMD EPYC).", "RPBE relaxation of a clean slab, 2 runs (84 atoms): 121 to 388 s each on 16 vCPUs (AMD EPYC).", "RPBE single point of a clean slab, with the search for lower states, in the DFT code (84 atoms): 353 s on 16 vCPUs (AMD EPYC).", "RPBE states of a free atom in the DFT code (1 atoms): 14 s on 8 vCPUs (AMD EPYC).", "RPBE points that settle a minimum, and its search for lower states, in the DFT code, 2 runs (85 atoms): 32 s each on one H100.", "RPBE points that settle a saddle, and its search for lower states, in the DFT code, 5 runs (85 atoms): 35 to 42 s each on one H100.", "RPBE single points that steer the search in the DFT code, 2 runs (85 atoms): 15 to 23 s each on one H100."]}